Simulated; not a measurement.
{"formula": "CaAg2SnSe4", "space_group": "I222", "property": "effective masses", "method": {"name": "r²SCAN+rVV10 without spin–orbit coupling or phonons, as the bare bands' conductivity masses, averaged over each edge's carriers at 300 K", "program": "The DFT code and BoltzTraP2 26.3.1"}, "notes": ["A carrier's mass is the harmonic mean over directions.", "The distance to the next band is the least at one k-point, among the states within 0.1 eV of the edge.", "Coordinates of k are in the reciprocal axes of the conventional cell.", "The remaining notes are on the crystal's structure and ground state.", "r²SCAN+rVV10 puts Cu's and Ag's filled d levels too high, so such a compound's gap is typically 0.6 to 1.1 eV too narrow, and can close."], "caution": "Some of these results are doubtful; see the notes after them.", "structure": {"cell": {"a": 7.154, "b": 7.429, "c": 7.817}, "sites": [["Ag", "4g", 0, 0.3013, 0], ["Ca", "2b", 0.5, 0, 0], ["Sn", "2c", 0, 0, 0.5], ["Se", "8k", 0.2029, 0.2037, 0.683]], "relaxed_in": "r²SCAN+rVV10", "starting_structure": "a calculated one from the Open Quantum Materials Database"}, "values": {"electron_mass_mₑ": 0.31, "electron_masses_by_direction_mₑ": {"along a": 0.19, "along c": 0.42, "along b": 0.46}, "electron_density_of_states_mass_mₑ": 0.32, "effective_density_of_conduction_states_at_300_K_per_cm3": 4.5e+18, "conduction_bottom_at": "Γ", "distance_to_the_next_conduction_band_eV": 1.04, "hole_mass_mₑ": 0.36, "hole_masses_by_direction_mₑ": {"along c": 0.21, "along a": 0.39, "along b": 1.2}, "hole_density_of_states_mass_mₑ": 0.45, "effective_density_of_valence_states_at_300_K_per_cm3": 7.5e+18, "valence_top_at": "zone-boundary point k = (0, 0, 1)", "distance_to_the_next_valence_band_eV": 1.64}, "ground_state": {"method": "r²SCAN+rVV10", "program": "dft", "energy_above_hull_meV_per_atom": 69, "magnetic_order": "none"}, "notes_on_the_results": {"notes": ["The gap of these bands, 0.31 eV, is well under HSE06's with spin–orbit coupling, 0.77, so a light band's mass is probably too light."], "on_the_method": {"known_error": "These bands' gap is far from HSE06's, which our tests don't cover, and a light band's mass can then be off by a factor of two or more."}}, "run_times": {"this_property": ["r²SCAN+rVV10 single point with band energies (8 atoms, 108 k-points, bands at 51 k-points): 27 s on 4 vCPUs (AMD EPYC).", "r²SCAN+rVV10 single point with band energies, 5 runs (8 atoms, 108 k-points): from 13 s (bands at 135 k-points) to 21 s (bands at 253 k-points) on 16 vCPUs (AMD EPYC), summing to 85 s.", "BoltzTraP2, band interpolation and Boltzmann transport (8 atoms, 2 bands, 600 irreducible k-points): 18 s on 4 vCPUs (AMD EPYC).", "Together these used 26 vCPU-minutes."]}}